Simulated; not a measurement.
{"formula": "ZnGa4As4S", "space_group": "R3m", "property": "point defect", "of": {"defect": "S vacancy"}, "method": {"name": "r²SCAN supercell at one k-point, searched from several starting structures in PBEsol, corrected for its size, and set against HSE06's band edges", "program": "VASP 6.6.1, with our DFT code for the band edges and the permittivity, and pydefect 0.10.1 for the correction", "known_error": "Seven anion vacancies' levels were 0.6 eV from measured ones on average; formation energies were 0.5 eV off for Schottky and Frenkel pairs, nearly all in halides, and a like calculation of neutral oxygen vacancies was 0.8 eV off."}, "notes": ["Charges from +2 to 0 were calculated, in a supercell of 70 atoms whose images lie 10.5 Å apart. There, at one mean-value k-point, away from Γ, VASP relaxed seven defect structures with PBEsol, and then, with r²SCAN, the best at each charge that the defect held. A relaxation stops, often at its first step in the second functional, once it is predicted to gain under 4 meV more in the first or 8 meV in the second, and that gain is counted. One that runs out of steps may have up to 50 meV left. The size correction (after Kumagai and Oba) uses a static permittivity of 12.3 to 12.8 by axis."], "caution": "Some of these results are doubtful; see the notes after them.", "structure": {"cell": {"a": 3.977, "c": 48.6}, "sites": [["Zn", "3a", 0, 0, 0], ["Ga", "3a", 0, 0, 0.1994], ["Ga", "3a", 0, 0, 0.3978], ["Ga", "3a", 0, 0, 0.6003], ["Ga", "3a", 0, 0, 0.7985], ["As", "3a", 0, 0, 0.1486], ["As", "3a", 0, 0, 0.5496], ["As", "3a", 0, 0, 0.7477], ["As", "3a", 0, 0, 0.9505], ["S", "3a", 0, 0, 0.3501]], "relaxed_in": "r²SCAN", "starting_structure": "a calculated one, made by putting other elements into a structure from the Materials Project or the Crystallography Open Database and relaxing it with the learned potential PET-OMat"}, "values": {"host_band_gap_eV": 1.42, "stable_charges": null, "transition_levels": [{"charges": "+2/0", "above_valence_band_eV": 0.06, "below_conduction_band_eV": 1.37}], "formation_energy_with_fermi_level_at_valence_band_top_eV": {"+2": 1.31, "+1": 1.49, "0": 1.43}, "formation_energy_with_fermi_level_in_mid_gap_eV": 1.43, "growth_for_these_energies": {"favours_the_defect": "most", "chemical_potentials_from_elements_at_0_K_eV": {"S": -1.96}, "in_equilibrium_with": ["the phases into which the crystal would decompose, in its place", "elemental Zn", "solid ZnS from the Materials Project"]}, "opposite_growth": {"chemical_potentials_from_elements_at_0_K_eV": {"S": -0.82}, "in_equilibrium_with": ["the phases into which the crystal would decompose, in its place", "elemental As", "solid GaAs from the Materials Project", "solid ZnS from the Materials Project", "solid ZnGa₂S₄ from the Materials Project"], "adds_to_formation_energy_eV": 1.14}, "capture_of_a_carrier": {"charge_before": 2, "captures": "electron", "zero_phonon_line_eV": 1.25, "relaxation_energy_eV": 0.62, "mean_phonon_energy_meV": 13, "huang_rhys_factor": 48.8, "classical_barrier_to_nonradiative_capture_eV": 0.16, "emission_peak_if_radiative_eV": 0.64, "emission_width_at_300_K_eV": 0.42}}, "ground_state": {"method": "r²SCAN", "program": "our DFT code", "energy_above_hull_meV_per_atom": 22, "magnetic_order": "none"}, "notes_on_the_results": {"notes": ["Aligned by the mean electrostatic potential, HSE06's valence-band top lies 0.16 eV below r²SCAN's, and its conduction-band bottom 0.24 eV above r²SCAN's, whose gap is 1.02 eV with the supercell's settings. Unless it is said below, a deep level stays put while those edges move, so its depth changes by that edge's shift.", "The level (+2/0) takes more than one electron at once (negative U), and there the charge +1 lies 0.11 eV higher.", "At a charge of +2, its nearest Ga (at first 2.32 Å away) moves about 0.45 Å outwards, and its 3 nearest Zn (at first 2.44 Å away) move about 0.6 Å outwards. At a charge of 0, its nearest Ga (at first 2.32 Å away) moves about 0.6 Å inwards, and its 3 nearest Zn (at first 2.44 Å away) move by up to 0.5 Å outwards and 0.4 Å inwards.", "These energies put the crystal 22 meV per atom above its competing phases of other formulas, which is within the functional's error, so it is taken as level with them, which narrows the chemical potentials' range or fixes them.", "At a charge of +2 the defect can capture an electron from the conduction-band bottom, which frees 1.25 eV. The atoms then move, by 5.8 amu^½ Å in mass-weighted distance, and give 0.62 eV to phonons, so the emission peaks at 0.64 eV. Of that relaxation, 0.03 eV is the correction for the cell's size, mostly for the ions' polarisation beyond it. The motion and its forces are only those within the cell. By the forces that set off that motion, the phonons' mean energy is 13 meV, and so the Huang–Rhys factor is 49. That makes the band 0.21 eV wide at half its height in the cold, and 0.42 eV at 300 K. The two states' parabolas cross 0.16 eV up, which is the classical barrier to capture without light. Any error in HSE06's gap passes into these energies. This capture is at the level (+2/+1), 0.17 eV above the valence-band top and 1.25 eV below the conduction-band bottom. That isn't among the levels above, since the state at a charge of +1 misses being stable by 0.11 eV where it comes nearest. In that state, with one unpaired electron and 45% of the atoms' spin on one Ga, its nearest Ga (at first 2.32 Å away) moves about 0.15 Å inwards, and its 3 nearest Zn (at first 2.44 Å away) move about 0.5 Å outwards. Stiff modes rule the phonons' mean energy, so the Huang–Rhys factor is a lower bound. In our tests in GaN, this method's emission peaks were 0.15 to 0.9 eV too low.", "No run was made at a negative charge, since the search stops where PBEsol shows no level of the defect's own for more electrons, so such a state isn't ruled out. That near the valence-band top, and at so high a charge, (+2/0) may not lie in the gap at all, given the error of the correction for the cell's size. Not every starting structure settled in the search for a distortion that traps an electron at a charge of +2, so a lower state at a charge of +1 may have been missed.", "These further numbers aren't settled. At a charge of +1 the search for a trapped electron found one that is bound by 0.71 eV, but its level reached the gap's other edge, where this method can't follow it. The distortion that traps the electron costs 0.49 eV, so that its light would peak at 0.23 eV.", "A separate search, for the crystal's doping limits, found this defect lower, with a formation energy at the valence-band top of 4.07 eV at a charge of −2. So which charges are stable isn't settled, nor is any level or energy that this undercuts.", "These numbers aren't settled, and are only for information. The charges that came out stable are +2 and 0.", "The level (+2/0) lies inside r²SCAN's own valence band, and would leave the gap if it moved with that edge to HSE06's.", "The remaining notes are on the crystal's structure and ground state.", "At its size, the gap in r²SCAN is typically 20 to 40% too narrow, by our tests, and can be under half the real one."]}, "run_times": {"this_property": ["Our DFT code, r²SCAN single point (10 atoms, 49 k-points): 7 s on 4 vCPUs (Intel Xeon 6975P-C).", "Our DFT code, HSE06 single point with band energies (10 atoms, 100 k-points, bands at 2 k-points): 1.9 min on 16 vCPUs (AMD EPYC).", "Our DFT code, r²SCAN single point with band energies (10 atoms, 100 k-points, bands at 4 k-points): 11 s on 4 vCPUs (AMD EPYC).", "Our DFT code, r²SCAN DFPT Γ-point phonons, permittivity and Born charges with their ground state (10 atoms, 121 k-points, 484-point k-mesh for the density and further k-points of its own for the field's response): 3.0 min on 16 vCPUs (AMD EPYC).", "pydefect, finite-size charge corrections, 11 runs: 2 s each on 4 vCPUs, summing to 22 s.", "Its runs, timed or not, include those on the perfect crystal, and any on an element, but not those behind its hull of competing phases."]}}